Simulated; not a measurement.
{"formula": "Ca4Cu3Sb8", "space_group": "P-4m2", "property": "relaxed structure and formation energy", "method": {"name": "r²SCAN+rVV10", "program": "dft"}, "notes": ["A learned potential took the relaxation's first steps, and DFT finished it. No distortion of lower symmetry was looked for, except any that an order of spins or orbitals brings, so the crystal may be unstable against one.", "The values with spin–orbit coupling rest on a further run, with no atom moved. All the others leave it out.", "The hull is built from a list of measured and predicted phases of these elements, in the same method. Most of those were relaxed by a learned potential and then loosely by DFT, which in a few left the potential's cell as it was.", "In our tests the cohesive energies of 22 transition metals missed by 0.4 eV per atom on average, and a compound carries its elements' errors in proportion.", "The states at the Fermi level are averaged over about 0.1 eV.", "A label such as Ca1 counts that element's sites, in the structure's order.", "The formation energy is relative to fcc Ca, fcc Cu and rhombohedral Sb.", "Our list of phases has no other structure of this formula, so none was compared."], "structure": {"cell": {"a": 4.333, "c": 19.914}, "sites": [["Ca", "2g", 0, 0.5, 0.1232], ["Ca", "2g", 0, 0.5, 0.6178], ["Cu", "1a", 0, 0, 0], ["Cu", "1b", 0.5, 0.5, 0], ["Cu", "1c", 0.5, 0.5, 0.5], ["Sb", "2e", 0, 0, 0.2514], ["Sb", "2f", 0.5, 0.5, 0.2539], ["Sb", "2g", 0, 0.5, 0.4367], ["Sb", "2g", 0, 0.5, 0.927]], "relaxed_in": "r²SCAN+rVV10", "before_relaxation": {"source": "a calculated one from the Alexandria database", "space_group": "P-4m2", "cell": {"a": 4.399, "c": 19.752}, "sites": [["Ca", "2g", 0, 0.5, 0.1228], ["Ca", "2g", 0, 0.5, 0.6168], ["Cu", "1a", 0, 0, 0], ["Cu", "1b", 0.5, 0.5, 0], ["Cu", "1c", 0.5, 0.5, 0.5], ["Sb", "2e", 0, 0, 0.2508], ["Sb", "2f", 0.5, 0.5, 0.2553], ["Sb", "2g", 0, 0.5, 0.4343], ["Sb", "2g", 0, 0.5, 0.9248]]}}, "values": {"formation_energy_eV_per_atom": -0.557, "energy_above_hull_meV_per_atom": 60, "cohesive_energy_eV_per_atom": 3.47, "band_gap_eV": 0.0, "states_at_fermi_level_per_eV_per_atom": 0.48, "unenhanced_sommerfeld_coefficient_mJ_per_K2_per_mol_of_atoms": 1.13, "density_g_per_cm3": 5.89, "volume_Å3_per_atom": 24.92, "magnetic_order": "none", "formation_energy_with_spin_orbit_eV_per_atom": -0.56, "band_gap_with_spin_orbit_eV": 0.0, "states_at_fermi_level_with_spin_orbit_per_eV_per_atom": 0.47, "dimensions_of_bonding": 3, "is_polar": false, "nearest_neighbours_Å": {"Cu–Sb": 2.51, "Sb–Sb": 3.06, "Ca–Cu": 3.19, "Ca–Sb": 3.22}, "neighbours": {"Ca1": "8 Sb (4 at 3.22, 2 at 3.35 and 2 at 3.39 Å) and 4 Cu at 3.27 Å [distorted cuboctahedron; 1 more Sb at 3.91 Å]", "Ca2": "2 Cu at 3.19 Å and 9 Sb at 3.25 to 3.61 Å", "Cu1 and Cu2": "4 Sb at 2.61 Å, 4 Cu at 3.06 Å and 4 Ca at 3.27 Å", "Cu3": "4 Sb at 2.51 Å and 4 Ca at 3.19 Å", "Sb1 and Sb2": "4 Sb at 3.06 Å and 4 Ca at 3.35 to 3.39 Å", "Sb3": "2 Cu at 2.51 Å (120° apart) and 5 Ca (4 at 3.25 and 1 at 3.61 Å)", "Sb4": "4 Cu at 2.61 Å and 4 Ca at 3.22 Å"}, "lowest_mixture_of_other_formulas": [{"formula": "CaCuSb", "space_group": "P6_3/mmc", "share_of_atoms": 0.6, "formation_energy_eV_per_atom": -0.785, "structure_is_from": "the Materials Project"}, {"formula": "CaSb2", "space_group": "P2_1/m", "share_of_atoms": 0.2, "formation_energy_eV_per_atom": -0.73, "structure_is_from": "the Materials Project"}, {"formula": "Sb", "share_of_atoms": 0.2}], "energy_above_that_mixture_meV_per_atom": 60}, "notes_on_the_results": {"notes": ["No lower state came from starting with parallel or opposed spins."], "on_the_method": {"known_error": "On compounds with a large volume per atom in our tests, it missed measured formation enthalpies by 0.06 eV per atom and volumes by 1.7% on average. Its competing phases and elements may have used any of our builds. Put on one zero, their energies agreed within 0.13 meV per atom in nine of ten, but about one magnetic run in fifty ended in another state."}}, "run_times": {"relaxation_and_ground_state": ["The learned potential PET-MAD, first guess at the structure, which DFT may not use (15 atoms): 13 s on 4 vCPUs (AMD EPYC).", "r²SCAN+rVV10 single point, 2 runs (15 atoms): 39 s (98 k-points, light settings) and 54 s (32 k-points, spin-polarised) on 4 vCPUs (Intel Xeon).", "r²SCAN+rVV10 single point, 9 runs (15 atoms): from 10 s to 47 s (both of those: 98 k-points, spin-polarised, light settings) on 16 vCPUs, summing to 3.8 min.", "r²SCAN+rVV10 relaxation, 2 runs (15 atoms): 33 s (98 k-points, 7 steps) and 55 s (256 k-points, 5 steps) on 16 vCPUs (Intel Xeon).", "r²SCAN+rVV10 single point with band energies (15 atoms, 128 k-points, bands at 77 k-points): 19 s on 16 vCPUs (AMD EPYC).", "r²SCAN+rVV10 single point with density of states (15 atoms, 50 k-points, 400-point k-mesh for the density of states): 12 s on 16 vCPUs (AMD EPYC).", "r²SCAN+rVV10+SOC single point with density of states (15 atoms, 50 k-points, 400-point k-mesh for the density of states): 32 s on 16 vCPUs (AMD EPYC).", "Together these used 1.8 vCPU-hours."]}}